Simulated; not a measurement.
{"formula": "Sc2ZrCo", "space_group": "P4/mmm", "property": "relaxed structure and formation energy", "method": {"name": "r²SCAN", "program": "dft", "known_error": "On magnetic metals in our tests, it missed measured formation enthalpies by 0.08 eV per atom and volumes by 2% on average. Its competing phases and elements may have used any of our builds. Put on one zero, their energies agreed within 0.13 meV per atom in nine of ten, but about one magnetic run in fifty ended in another state."}, "notes": ["A learned potential took the relaxation's first steps, and DFT finished it. No distortion of lower symmetry was looked for, except any that an order of spins or orbitals brings, so the crystal may be unstable against one.", "The hull is built from a list of measured and predicted phases of these elements, in the same method. Most of those were relaxed by a learned potential and then loosely by DFT, which in a few left the potential's cell as it was.", "In our tests the cohesive energies of 22 transition metals missed by 0.4 eV per atom on average, and a compound carries its elements' errors in proportion.", "The states at the Fermi level are averaged over about 0.1 eV.", "The formation energy is relative to hcp Sc (ferromagnetic in r²SCAN, unlike the real metal; the moments lower that metal by about 40 meV per Sc atom), ω-Zr (lower in r²SCAN than its usual form) and ferromagnetic fcc Co (lower in r²SCAN than its usual form).", "r²SCAN puts the magnetic metals Cr, Fe and Co too low in energy beside many of their compounds, so one that has been made can seem unstable, most of all where that element is among its competing phases. In our tests, the formation energies of CoSb, Co₂P, Zr₂Co, HfCo₂, FeGe, FeSi and Cr₃Si lay about 0.1 to 0.2 eV per atom above measured ones, but those of Pt's alloys with Cr or Fe (CrPt₃, FePt, FePt₃ and Fe₃Pt) lay about as far below.", "r²SCAN can give a metal moments that are too large, or that the real one lacks, and can choose the wrong order."], "structure": {"cell": {"a": 3.199, "c": 7.714}, "sites": [["Sc", "2g", 0, 0, 0.3029], ["Zr", "1c", 0.5, 0.5, 0], ["Co", "1d", 0.5, 0.5, 0.5]], "relaxed_in": "r²SCAN", "before_relaxation": {"source": "a calculated one from the Alexandria database", "space_group": "P4/mmm", "cell": {"a": 3.174, "c": 7.724}, "sites": [["Sc", "2g", 0, 0, 0.3035], ["Zr", "1c", 0.5, 0.5, 0], ["Co", "1d", 0.5, 0.5, 0.5]]}}, "values": {"formation_energy_eV_per_atom": -0.123, "energy_above_hull_meV_per_atom": 52, "cohesive_energy_eV_per_atom": 4.74, "band_gap_eV": 0.0, "states_at_fermi_level_per_eV_per_atom": 0.66, "unenhanced_sommerfeld_coefficient_mJ_per_K2_per_mol_of_atoms": 1.54, "density_g_per_cm3": 5.05, "volume_Å3_per_atom": 19.74, "magnetic_order": "antiferromagnetic", "kind_of_order_is_decided_in_this_method": true, "net_moment_μB_per_formula_unit": 0.0, "dimensions_of_bonding": 3, "is_polar": false, "nearest_neighbours_Å": {"Sc–Co": 2.73, "Zr–Zr": 3.2}, "neighbours": {"Sc": "4 Co at 2.73 Å, 5 Sc (1 at 3.04 and 4 at 3.20 Å) and 4 Zr at 3.25 Å", "Zr": "4 Zr at 3.20 Å and 8 Sc at 3.25 Å [cuboctahedron]", "Co": "8 Sc at 2.73 Å [cube]"}, "shortest_distances_of_other_pairs_Å": {"Co–Co": 3.2, "Zr–Co": 3.86}, "lowest_mixture_of_other_formulas": [{"formula": "ScZrCo2", "space_group": "Fm-3m", "share_of_atoms": 0.5, "formation_energy_eV_per_atom": -0.344, "structure_is_from": "the Materials Project"}, {"formula": "Sc", "share_of_atoms": 0.359}, {"formula": "ScZr8", "space_group": "P6/mmm", "share_of_atoms": 0.141, "formation_energy_eV_per_atom": -0.02, "structure_is_by_analogy": true}], "energy_above_that_mixture_meV_per_atom": 52}, "notes_on_the_results": {"notes": ["Another structure of this formula, one from Alexandria in space group Pnma, lies 3 meV per atom below the crystal, which counts as a tie, and its volume is about 2% larger."]}, "run_times": {"relaxation_and_ground_state": ["The learned potential PET-OMat, first guess at the structure, which DFT may not use (4 atoms): 7 s on 4 vCPUs (AMD EPYC).", "r²SCAN single point, 11 runs: from 6 s (4 atoms, 384 k-points, light settings) to 48 s (8 atoms, 256 k-points, spin-polarised, light settings) on 4 vCPUs (Intel Xeon), summing to 4.0 min.", "r²SCAN single point (16 atoms, 96 k-points, spin-polarised, light settings): 27 s on 16 vCPUs (Intel Xeon).", "r²SCAN relaxation (4 atoms, 486 k-points, spin-polarised, 5 steps): 41 s on 4 vCPUs (Intel Xeon).", "r²SCAN relaxation, 2 runs (spin-polarised): 22 s (8 atoms, 256 k-points, 4 steps) and 33 s (4 atoms, 2,700 k-points, 5 steps) on 16 vCPUs (Intel Xeon).", "r²SCAN single point with band energies (8 atoms, 576 k-points, bands at 162 k-points, spin-polarised): 21 s on 16 vCPUs (Intel Xeon).", "Together these used 47 vCPU-minutes."]}}